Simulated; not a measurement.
{"formula": "Rb6BrCl5", "space_group": "C2/m", "property": "effective masses", "method": {"name": "r²SCAN+rVV10 without spin–orbit coupling or phonons, as the bare bands' conductivity masses, averaged over each edge's carriers at 300 K", "program": "The DFT code and BoltzTraP2 26.3.1", "known_error": "We have no test on bands as narrow as its holes', whose masses depend strongly on the functional, and whose real carriers often hop as small polarons, while in our tests the electrons' masses of 12 semiconductors were 8% off HSE06's."}, "notes": ["A carrier's mass is the harmonic mean over directions.", "The distance to the next band is the least at one k-point, among the states within 0.1 eV of the edge.", "The remaining notes are on the crystal's structure and ground state.", "The gap of a halide in r²SCAN+rVV10 is typically 25 to 35% too narrow, by our tests."], "values": {"electron_mass_mₑ": 0.43, "electron_masses_by_direction_mₑ": {"at 13° from the normal to the ab plane": 0.43, "across that direction": 0.42}, "electron_density_of_states_mass_mₑ": 0.42, "effective_density_of_conduction_states_at_300_K_per_cm3": 6.8e+18, "conduction_bottom_at": "Γ", "distance_to_the_next_conduction_band_eV": 1.79, "hole_mass_mₑ": 12, "hole_masses_by_direction_mₑ": {"at 13° from [10−1]": 8.5, "at 13° from [101]": 15, "along b": 16}, "hole_density_of_states_mass_mₑ": 14, "effective_density_of_valence_states_at_300_K_per_cm3": 1.3e+21, "valence_top_at": "Γ", "distance_to_the_next_valence_band_eV": 0.0}, "structure": {"cell": {"a": 8.083, "b": 13.996, "c": 8.08, "beta": 109.49}, "sites": [["Rb", "4i", 0.2564, 0, 0.7461], ["Rb", "8j", 0.2447, 0.3294, 0.746], ["Br", "2a", 0, 0, 0], ["Cl", "2d", 0, 0.5, 0.5], ["Cl", "4g", 0, 0.333, 0], ["Cl", "4h", 0, 0.1645, 0.5]], "relaxed_in": "r²SCAN+rVV10", "starting_structure": "a calculated one from the Alexandria database"}, "ground_state": {"method": "r²SCAN+rVV10", "program": "dft", "energy_above_hull_meV_per_atom": 7, "magnetic_order": "none"}, "run_times": {"this_property": ["r²SCAN+rVV10 single point with band energies, 5 runs (12 atoms, 3×3×3 k-mesh): from 5 s (bands at 110 k-points) to 29 s (bands at 320 k-points) on 16 vCPUs, summing to 75 s.", "BoltzTraP2, band interpolation and Boltzmann transport (12 atoms, 14 bands, 318 irreducible k-points): 6 s on 4 vCPUs (Intel Xeon).", "Together these used 20 vCPU-minutes."]}}